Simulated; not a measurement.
{"formula": "SrS", "space_group": "Fm-3m", "property": "Seebeck coefficient against doping and temperature", "of": {"carriers": "holes"}, "method": {"name": "Boltzmann equation at a constant relaxation time, on HSE06's bands with spin–orbit coupling, as our own script fitted them to its levels and r²SCAN's", "program": "The DFT code and BoltzTraP2 26.3.1"}, "notes": ["BoltzTraP2 interpolated the bands from 118 k-points that symmetry leaves distinct, and misses further points near the edges by about 1 meV.", "Each mass is that of one parabolic band with as many holes and the same conductivity or Seebeck coefficient.", "While one sign of carrier conducts, the coefficient depends on how the relaxation time changes with energy, and not on its length. The second set of values has scattering in proportion to the density of states, which in doped crystals missed measurements by more, nearly always falling short, and sometimes had the wrong sign.", "Doping only moves the Fermi level in the static crystal's bands, which is crude at 10²¹ per cm³. Phonon drag and polarons are left out, and whether the crystal can be so doped or so heated isn't calculated.", "The remaining notes are on the crystal's structure and ground state.", "The gap in r²SCAN+rVV10 is typically 20 to 30% too narrow, by our tests."], "caution": "Some of these results are doubtful; see the notes after them.", "structure": {"cell": {"a": 6.016}, "sites": [["Sr", "4a", 0, 0, 0], ["S", "4b", 0.5, 0.5, 0.5]], "relaxed_in": "r²SCAN+rVV10", "starting_structure": "a measured one from the Crystallography Open Database"}, "values": {"net_doping_per_cm3": [1e+18, 1e+19, 1e+20, 1e+21], "seebeck_coefficient_microvolt_per_K": {"300 K": [534, 338, 163, 64], "600 K": [653, 455, 266, 120], "900 K": [727, 530, 336, 168]}, "seebeck_coefficient_with_scattering_by_density_of_states_microvolt_per_K": {"300 K": [467, 272, 102, 30], "600 K": [570, 373, 186, 58], "900 K": [635, 438, 245, 88]}, "conductivity_over_relaxation_time_1e18_per_ohm_m_s": {"300 K": [0.031, 0.31, 2.9, 25], "600 K": [0.027, 0.27, 2.7, 24], "900 K": [0.025, 0.25, 2.5, 23]}, "fermi_level_below_the_valence_band_top_eV": {"300 K": [-0.09, -0.03, 0.04, 0.2], "600 K": [-0.25, -0.13, 0.0, 0.19], "900 K": [-0.44, -0.26, -0.08, 0.15]}, "conductivity_mass_in_electron_masses": {"300 K": [0.91, 0.92, 0.98, 1.1], "600 K": [1.0, 1.0, 1.1, 1.2], "900 K": [1.1, 1.1, 1.1, 1.2]}, "seebeck_mass_in_electron_masses": {"300 K": [1.4, 1.4, 1.5, 2.2], "600 K": [1.7, 1.7, 1.8, 2.2], "900 K": [2.0, 2.0, 2.1, 2.4]}, "highest_power_factor_over_relaxation_time_1e10_W_per_m_K2_s": {"300 K": 10, "600 K": 35, "900 K": 66}, "doping_at_that_power_factor_per_cm3": {"300 K": 8e+20, "600 K": 1e+21, "900 K": 1e+21}, "seebeck_coefficient_at_that_power_factor_microvolt_per_K": {"300 K": 71, "600 K": 120, "900 K": 168}, "with_a_coefficient_of_at_least_100_microvolt_per_K": {"highest_power_factor_over_relaxation_time_1e10_W_per_m_K2_s": {"300 K": 9.2}, "doping_at_that_power_factor_per_cm3": {"300 K": 3e+20}, "seebeck_coefficient_at_that_power_factor_microvolt_per_K": {"300 K": 101}}, "gap_of_these_bands_eV": 3.4}, "ground_state": {"method": "r²SCAN+rVV10", "program": "dft", "energy_above_hull_meV_per_atom": 0, "magnetic_order": "none"}, "notes_on_the_results": {"notes": ["The bands are r²SCAN's, corrected by a fit to HSE06's own levels at 58 k-points. Near the edges the fit misses a point that is left out of it by about 1 meV, on average.", "The bands have a gap of 3.40 eV, against a gap of 2.86 eV in r²SCAN with spin–orbit coupling.", "Within 0.3 eV of their top, the valence bands have maxima at Γ (one valley, shared by 2 bands) and at Γ (one valley, 0.12 eV lower).", "The highest power factor is sought among the dopings of 10¹⁷ to 10²¹ per cm³ that give the coefficient the carriers' own sign, and leave the Fermi level within 0.5 eV of the gap. At 600 and 900 K it is still rising at one of those limits. At 300 K its coefficient is under 100 μV/K in size, so the carriers' own conduction of heat would leave a poor thermoelectric."], "on_the_method": {"known_error": "In our only tests with gaps over 1 eV in r²SCAN, on three oxides and TiCoSb, whose gaps reach 2.2 eV, it fell short of all 14 measured coefficients, typically by a third."}}, "run_times": {"this_property": ["r²SCAN single point, 2 runs (2 atoms): 4 s (9×9×9 k-mesh) and 6 s (6×6×6 k-mesh) on 4 vCPUs (AMD EPYC).", "r²SCAN single point with band energies, 2 runs (2 atoms, 6×6×6 k-mesh): 4 s (bands at 46 k-points) and 4 s (bands at 6 k-points) on 4 vCPUs (AMD EPYC).", "r²SCAN+SOC single point with band energies, 4 runs (2 atoms, 6×6×6 k-mesh): from 6 s (bands at 78 k-points) to 7 s (bands at 45 k-points) on 4 vCPUs (AMD EPYC), summing to 26 s.", "Gaussian-process model of a hybrid's correction to the bands, 3 runs: 1 to 2 s each on 4 vCPUs (AMD EPYC), summing to 4 s.", "HSE06+SOC single point with band energies, 2 runs (2 atoms, 5×5×5 k-mesh, light settings): 15 s (bands at 20 k-points) and 17 s (bands at 28 k-points) on 16 vCPUs (AMD EPYC).", "BoltzTraP2, band interpolation and Boltzmann transport (2 atoms, 4 bands, 118 irreducible k-points): 11 s on 4 vCPUs (AMD EPYC).", "BoltzTraP2, band interpolation and search for valleys (2 atoms, 4 bands, 118 irreducible k-points): 5 s on 4 vCPUs (AMD EPYC).", "Together these used 13 vCPU-minutes."]}}